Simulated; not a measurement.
{"formula": "Mg3ReH7", "space_group": "P6_3/mmc", "property": "electric field gradients and quadrupole couplings", "method": {"name": "r²SCAN", "program": "dft", "known_error": "In our tests on 74 crystals, 83 quadrupole couplings of various elements lay typically 10% from the measured ones, and within 25% four times in five, though small ones can be far off."}, "notes": ["The gradients are for atoms at rest. Vzz is the tensor's principal value of largest size. A coupling is the size of eQVzz/h, for the isotope's tabulated quadrupole moment Q (Stone, IAEA, INDC(NDS)-0833, 2021). A site's number counts its element's sites in the structure's order. The gradients are calculated with harder PAW data than usual, which can change the gradients at elements other than Re by about a tenth.", "Spin–orbit coupling is left out, which can move the gradients at and beside Re. In our tests it moved some heavy elements' by next to nothing, and Bi's in Bi₂Se₃ by over half.", "Our tests had no ²H.", "The remaining notes are on the crystal's structure and ground state.", "The gap in r²SCAN is typically 20 to 30% too narrow, by our tests."], "values": {"sites": {"Mg1": {"Vzz_1e21_V_per_m2": -5.1, "asymmetry": 0.0, "isotope": "25Mg", "quadrupole_coupling_size_MHz": 24.5, "highest_NQR_line_MHz": 7.36}, "Mg2": {"Vzz_1e21_V_per_m2": 0.135, "asymmetry": 0.0, "isotope": "25Mg", "quadrupole_coupling_size_MHz": 0.649, "highest_NQR_line_MHz": 0.195}, "Re": {"Vzz_1e21_V_per_m2": 5.72, "asymmetry": 0.0, "Vzz_axis": "along c", "isotope": "187Re", "quadrupole_coupling_size_MHz": 268, "highest_NQR_line_MHz": 80.5}, "H1": {"Vzz_1e21_V_per_m2": 0.75, "asymmetry": 0.0, "isotope": "2H", "quadrupole_coupling_size_MHz": 0.052, "highest_NQR_line_MHz": 0.039}, "H2": {"Vzz_1e21_V_per_m2": 0.95, "asymmetry": 0.3, "isotope": "2H", "quadrupole_coupling_size_MHz": 0.066, "highest_NQR_line_MHz": 0.054}}}, "structure": {"cell": {"a": 4.822, "c": 10.553}, "sites": [["Mg", "2b", 0, 0, 0.25], ["Mg", "4f", "1/3", "2/3", 0.0686], ["Re", "2a", 0, 0, 0], ["H", "2c", "1/3", "2/3", 0.25], ["H", "12k", 0.1685, 0.337, 0.5981]], "relaxed_in": "r²SCAN", "starting_structure": "a calculated one from the Materials Project"}, "ground_state": {"method": "r²SCAN", "program": "dft", "energy_above_hull_meV_per_atom": 0, "magnetic_order": "none"}, "notes_on_the_results": {"notes": ["By Löwdin's projections, Re's d orbitals hold 7.07 electrons, and dxy + dx²−y² − (dxz + dyz)/2 − dz² is +0.09, with z along the axis of Vzz. These counts move charge from anions to cations, so they compare only between sites with like neighbours, and to about 0.03 electron. A positive imbalance makes Vzz more positive, but uneven p orbitals, which aren't counted, often outweigh it."]}, "run_times": {"this_property": ["r²SCAN single point with electric field gradients (22 atoms, 256 k-points, 800 eV cutoff): 21 s on 4 vCPUs (AMD EPYC).", "r²SCAN single point (22 atoms, 256 k-points): 12 s on 4 vCPUs (AMD EPYC).", "Together these used 2.2 vCPU-minutes."]}}